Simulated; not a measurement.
{"formula": "C10H18N4O2", "space_group": "P2_12_12", "property": "effective masses", "method": {"name": "r²SCAN+rVV10 without spin–orbit coupling or phonons, as the bare bands' conductivity masses, averaged over each edge's carriers at 300 K", "program": "The DFT code and BoltzTraP2 26.3.1", "known_error": "We have no test on crystals of molecules or on bands as narrow as its electrons', whose masses depend strongly on the functional, and whose real carriers often hop as small polarons."}, "notes": ["A carrier's mass is the harmonic mean over directions.", "The distance to the next band is the least at one k-point, among the states within 0.1 eV of the edge.", "Coordinates of k are in the reciprocal axes of the conventional cell.", "The remaining notes are on the crystal's structure and ground state.", "In a crystal of molecules, the gap in r²SCAN+rVV10 was typically 35 to 45% narrower than by G₀W₀ in our tests."], "caution": "The crystal's structure or ground state is in some doubt; see the notes after the results.", "structure": {"cell": {"a": 7.049, "b": 9.553, "c": 7.738}, "sites": [["C", "4c", 0.1187, 0.2057, 0.0983], ["C", "4c", 0.12, 0.675, 0.7079], ["C", "4c", 0.189, 0.9255, 0.6291], ["C", "4c", 0.2261, 0.6017, 0.8553], ["C", "4c", 0.2323, 0.2774, 0.372], ["H", "4c", 0.0334, 0.8648, 0.4098], ["H", "4c", -0.0008, 0.1573, 0.0314], ["H", "4c", -0.0159, 0.35, 0.2591], ["H", "4c", -0.0019, 0.7337, 0.7564], ["H", "4c", 0.0682, 0.602, 0.6104], ["H", "4c", 0.1759, 0.2896, 0.0162], ["H", "4c", 0.1361, 0.5768, 0.9654], ["H", "4c", 0.2103, 0.004, 0.1904], ["H", "4c", 0.2047, 0.248, 0.5068], ["O", "4c", 0.2332, 0.015, 0.7358], ["N", "4c", 0.0598, 0.9431, 0.5021], ["N", "4c", 0.0602, 0.2596, 0.2685]], "relaxed_in": "r²SCAN+rVV10", "starting_structure": "a measured one from the Crystallography Open Database"}, "values": {"electron_mass_mₑ": 7.0, "electron_masses_by_direction_mₑ": {"along b": 3.5, "along a": 8.1, "along c": 44}, "electron_density_of_states_mass_mₑ": 10, "effective_density_of_conduction_states_at_300_K_per_cm3": 8.5e+20, "conduction_bottom_at": "zone-boundary point k = (0, 0.5, 0.5)", "distance_to_the_next_conduction_band_eV": 0.0, "hole_mass_mₑ": 2.7, "hole_masses_by_direction_mₑ": {"along b": 1.4, "along a": 3.4, "along c": 9.1}, "hole_density_of_states_mass_mₑ": 2.9, "effective_density_of_valence_states_at_300_K_per_cm3": 1.2e+20, "valence_top_at": "zone-boundary point k = (0, 0, 0.5)", "distance_to_the_next_valence_band_eV": 0.14}, "ground_state": {"method": "r²SCAN+rVV10", "program": "dft", "energy_above_hull_meV_per_atom": 162, "magnetic_order": "none"}, "notes_on_the_results": {"notes": ["Two bands meet at the conduction bottom, to within 5 meV.", "The remaining notes are on the crystal's structure and ground state.", "Its volume ends 10% smaller and its cell's a ends 8% shorter than in the measured structure from which it began. The calculation leaves out thermal and zero-point expansion."]}, "run_times": {"this_property": ["r²SCAN+rVV10 single point with band energies, 6 runs (68 atoms, 24 k-points): from 16 s (bands at 2 k-points) to 2.3 min (bands at 320 k-points) on 16 vCPUs (Intel Xeon), summing to 7.3 min.", "BoltzTraP2, band interpolation and Boltzmann transport (68 atoms, 8 bands, 398 irreducible k-points): 3 s on 4 vCPUs (AMD EPYC).", "Together these used 2.0 vCPU-hours."]}}